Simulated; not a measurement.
{"formula": "KCaAsS4", "space_group": "P2_1/m", "property": "spin–orbit splittings at the band edges", "method": {"name": "r²SCAN with spin–orbit coupling", "program": "dft", "known_error": "In our tests on 11 semiconductors with no atom heavier than tellurium, r²SCAN's split-off energies were typically 5% under the measured ones (in Carrier and Wei, arXiv:cond-mat/0403409), while its gaps are usually too narrow, and its spin splittings have had only one test against measurement (Sakano et al., arXiv:1205.3005)."}, "notes": ["The bands, and so the gap, were made self-consistent with spin–orbit coupling, with no atom moved.", "The crystal has an inversion, which with time reversal keeps every level twofold, so no band's spins are split.", "Coordinates of k are in the reciprocal axes of the conventional cell.", "The remaining notes are on the crystal's structure and ground state.", "The gap in r²SCAN+rVV10 is typically 20 to 30% too narrow, by our tests."], "structure": {"cell": {"a": 6.581, "b": 6.675, "c": 8.479, "beta": 107.31}, "sites": [["K", "2e", 0.2386, 0.25, 0.4371], ["Ca", "2e", 0.2664, 0.25, 0.946], ["As", "2e", 0.7157, 0.25, 0.8176], ["S", "2e", 0.9097, 0.25, 0.0728], ["S", "2e", 0.9108, 0.25, 0.6536], ["S", "4f", 0.4991, 0.004, 0.2254]], "relaxed_in": "r²SCAN+rVV10", "starting_structure": "a calculated one from the Open Quantum Materials Database"}, "values": {"r²SCAN_gap_without_the_coupling_eV": 2.29, "r²SCAN_gap_with_the_coupling_eV": 2.29, "valence_top_at": "Γ", "conduction_bottom_at": "zone-boundary point k = (0.5, 0, 0)", "valence_spin_splitting_meV": 0, "valence_spin_splitting_coefficient_α_eV_Å": 0, "conduction_spin_splitting_meV": 0, "conduction_spin_splitting_coefficient_α_eV_Å": 0}, "ground_state": {"method": "r²SCAN+rVV10", "program": "dft", "energy_above_hull_meV_per_atom": 0, "magnetic_order": "none"}, "notes_on_the_results": {"notes": ["Without the coupling, the valence edge at Γ has three levels within 214 meV. With it, the second pair of levels there lies 168 meV lower than the first, and the third 215 meV lower. The closest fit to one threefold level has a split-off energy of 14 meV. That doesn't count as a value, since unrelated levels can fit so small an energy by chance.", "Without the coupling, the conduction edge isn't a threefold level that lies clear of the other bands, so it gets no split-off energy."]}, "run_times": {"this_property": ["r²SCAN single point (14 atoms, 24 k-points): 8 s on 4 vCPUs (Intel Xeon).", "r²SCAN single point (14 atoms, 120 k-points): 9 s on 16 vCPUs (Intel Xeon).", "r²SCAN single point with band energies (14 atoms, 24 k-points, bands at 87 k-points): 8 s on 16 vCPUs (AMD EPYC).", "r²SCAN single point with band energies (14 atoms, 24 k-points, bands at 22 k-points): 20 s on 4 vCPUs (Intel Xeon).", "r²SCAN+SOC single point with band energies (14 atoms, 24 k-points, with a search for the band edges over many further k-points): 19 s on 16 vCPUs (Intel Xeon).", "Together these used 11 vCPU-minutes."]}}